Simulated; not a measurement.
{"formula": "AgCuMgF6", "space_group": "P-31c", "property": "lattice thermal conductivity", "of": {"temperature_K": 300}, "method": {"name": "the phonons' Boltzmann equation with three-phonon, four-phonon and isotope scattering but none by spins, and wave-like tunnelling between branches, on forces from r²SCAN", "program": "The DFT code, phono3py 4.13 and FourPhonon 1.3, with our own scripts for the force constants and the isotopes' scattering", "known_error": "In our test of r²SCAN near 300 K on 44 crystals that are bonded in three dimensions, it lay typically 13% above single crystals' measured values and 50% above polycrystals', and one in ten was off by a factor of 2. None of those was a metal or a magnet, or held hydrogen. Our tests used an earlier version of our scripts."}, "notes": ["The crystal is taken as perfectly ordered, and any mixing of its elements on one kind of site, as in a solid solution, would usually lower the conductivity, and greatly if their masses differ widely.", "The conductivity is a mean over directions, for the perfect lattice as it is at 0 K, whether or not that survives to this temperature.", "The force constants were fitted to the forces in 78 randomly displaced supercells, with Born charges found by perturbation theory with PBEsol+U, on the crystal as relaxed in that, with a U of 7 eV on Cu.", "The forces are those of the antiferromagnetic state that was calculated, at 0 K. Heat that the spins carry is left out, and so is their scattering of phonons. That scattering would lower the lattice's part, above all where the spins are disordered. In our test at 300 K, MnF₂, MnO and MnTe, and NiO and Fe₂O₃ with a U, came out at 0.7 to 1.4 times their measured conductivities, but Cr₂O₃ at 3.4 times.", "The strongest bonds set the cubic forces' share, which says little of a loosely held atom.", "The carriers' medians are weighted by the heat that each mode carries, and that of the free path needn't be the product of the other two. These medians follow whichever modes still carry the heat, so more scattering can raise them.", "Branches are counted from the lowest at each wavevector.", "The phonons' mesh has 405 wavevectors, and a listed mode's share of the heat is that of all its equivalent wavevectors together. The modes nearest Γ also stand for the longer waves that the mesh misses, so their shares, and those of the lowest frequencies, depend on the mesh.", "Tunnelling between branches is in the conductivity, and is left out of the shares of the heat and of the medians.", "The heat capacity and the diffusivity too are the vibrations' alone.", "Wavevectors q are in the reciprocal axes of the conventional cell.", "The remaining notes are on the crystal's structure and ground state.", "r²SCAN can choose the wrong magnetic order, or give one to a crystal that really has none."], "caution": "Some of these results are doubtful; see the notes after them.", "structure": {"cell": {"a": 5.161, "c": 9.899}, "sites": [["Ag", "2b", 0, 0, 0], ["Cu", "2c", "1/3", "2/3", 0.25], ["Mg", "2d", "2/3", "1/3", 0.25], ["F", "12i", 0.0098, 0.3678, 0.1436]], "relaxed_in": "r²SCAN", "starting_structure": "a calculated one from the Alexandria database"}, "values": {"conductivity_W_per_m_K": 2.4, "conductivity_by_axis_W_per_m_K": {"a": 2.9, "b": 2.9, "c": 1.6}, "isotopically_pure_conductivity_W_per_m_K": 2.5, "conductivity_in_100_nm_grains_W_per_m_K": 2.2, "conductivity_by_axis_within_one_100_nm_grain_W_per_m_K": {"a": 2.6, "b": 2.6, "c": 1.4}, "frequency_below_which_heat_is_carried_in_100_nm_grains_cm-1": {"50%": 63, "90%": 222}, "percent_of_heat_by_the_lowest_three_branches_in_100_nm_grains": 52, "lattice_thermal_diffusivity_mm2_per_s": 0.88, "isochoric_heat_capacity_MJ_per_m3_K": 2.79, "heat_carriers": {"median_free_path_nm": 8.3, "median_speed_km_per_s": 1.9, "median_lifetime_ps": 4.4, "percent_of_heat_capacity_that_carries_half_the_heat": 2.2}, "frequency_below_which_heat_is_carried_cm-1": {"50%": 57, "90%": 205}, "percent_of_heat_by_frequency_cm-1": {"0 to 50": 42, "50 to 100": 37, "100 to 150": 7, "150 to 200": 4, "200 to 250": 5, "250 to 300": 2, "over 300": 3}, "percent_of_heat_by_branch": {"1": 18, "2": 20, "3": 19, "4": 8, "5": 9, "6": 3, "7 to 54": 23}, "modes_that_carry_the_most_heat": [{"branch": 3, "at": "q = (1/9, 0, 0)", "equivalent_wavevectors": 6, "frequency_cm-1": 42, "speed_km_per_s": 4.9, "lifetime_ps": 9.9, "percent_of_heat": 5.9}, {"branch": 1, "at": "q = (1/9, 0, 1/5)", "equivalent_wavevectors": 12, "frequency_cm-1": 22, "speed_km_per_s": 2.0, "lifetime_ps": 23, "percent_of_heat": 4.0}, {"branch": 3, "at": "q = (1/9, 0, 1/5)", "equivalent_wavevectors": 12, "frequency_cm-1": 49, "speed_km_per_s": 4.1, "lifetime_ps": 4.9, "percent_of_heat": 3.4}, {"branch": 2, "at": "q = (1/9, 0, 1/5)", "equivalent_wavevectors": 12, "frequency_cm-1": 23, "speed_km_per_s": 2.3, "lifetime_ps": 13, "percent_of_heat": 3.0}, {"branch": 3, "at": "q = (0, 0, 1/5)", "equivalent_wavevectors": 2, "frequency_cm-1": 28, "speed_km_per_s": 4.0, "lifetime_ps": 24, "percent_of_heat": 2.7}, {"branch": 2, "at": "q = (1/9, 0, 0)", "equivalent_wavevectors": 6, "frequency_cm-1": 20, "speed_km_per_s": 2.5, "lifetime_ps": 15, "percent_of_heat": 2.4}, {"branch": 1, "at": "q = (1/9, 0, 0)", "equivalent_wavevectors": 6, "frequency_cm-1": 15, "speed_km_per_s": 1.8, "lifetime_ps": 20, "percent_of_heat": 1.6}, {"branch": 5, "at": "q = (1/9, 0, 2/5)", "equivalent_wavevectors": 12, "frequency_cm-1": 64, "speed_km_per_s": 3.4, "lifetime_ps": 4.3, "percent_of_heat": 1.6}], "heat_capacity_weighted_anharmonic_linewidth_percent_of_frequency": 3.2, "cubic_forces_at_classical_thermal_displacements_percent_of_harmonic": 23, "four_phonon_percent_of_heat_carrying_phonons_scattering": 10, "tunnelling_percent_of_conductivity": 16}, "ground_state": {"method": "r²SCAN", "program": "dft", "energy_above_hull_meV_per_atom": 26, "magnetic_order": "antiferromagnetic", "kind_of_order_is_decided_in_this_method": false}, "notes_on_the_results": {"notes": ["Those differ slightly, which adds to the error of any difference between the runs, and can by itself fail a check.", "The Born charges and ε∞ were averaged over the lattice's symmetry, which moved the charges by up to 17% of the largest one.", "The isotopes' scattering is by Tamura's formula, with each atom's density of modes from our own sum over 18,518 wavevectors, in place of phono3py's widths.", "The conductivity would be 10% higher without four-phonon scattering, and unchanged in the relaxation-time approximation.", "Our own correction for the longest sound waves, which phono3py's mesh samples poorly, gives 9% of the conductivity.", "The grains' walls are taken to scatter every phonon. The conductivity in grains includes 0.40 W/(m K) of tunnelling, which was calculated again with the walls' scattering added to the modes' widths. The values by axis within one grain include tunnelling.", "Tunnelling isn't calculated again for the mean values without four-phonon scattering and with one isotope of each element, but is held at 0.40 W/(m K).", "By the fitted force constants, the lowest optical mode at Γ is 53 cm⁻¹, moving the atoms mostly perpendicular to c, with 59% of its kinetic energy on F, 30% on Cu and 11% on Mg; and the lowest mode of the waves that double the cell, at A, is 32 cm⁻¹, moving the atoms mostly perpendicular to c, with 42% of its kinetic energy on F, 27% on Ag and 22% on Cu. Under 40 cm⁻¹ the fit can be off by tens of cm⁻¹, and can hide a weak instability. A mode can be low because its atoms are heavy, so these shares needn't show which atom is held most loosely.", "A separate calculation of its harmonic spectrum, by frozen waves, found no imaginary mode at its own wavevectors.", "The remaining notes are on the crystal's structure and ground state.", "The magnetic order is undecided, since the lowest states are too close to rank with confidence.", "The gap depends on the order: in r²SCAN and on the same k-points, another state, with a net moment of 2.0 μB per formula unit, has a gap that is 0.14 eV narrower.", "Without a U, the gap in r²SCAN of a compound with moments on an open d shell can be several times too narrow."]}, "run_times": {"this_property": ["Drawing of randomly displaced supercells: 2 s on 4 vCPUs (AMD EPYC).", "r²SCAN single point, 82 runs (spin-polarised): from 41 s (54 atoms, 3×3×3 k-mesh) to 5.2 min (90 atoms, 30 k-points) on 16 vCPUs (AMD EPYC), summing to 2.5 h.", "PBEsol+U single point (18 atoms, 48 k-points, spin-polarised): 30 s on 4 vCPUs (AMD EPYC).", "PBEsol+U search for the lowest filling of the orbitals, 3 runs (18 atoms, 12 k-points, spin-polarised, light settings): 16 s to 1.7 min each on 4 vCPUs (AMD EPYC), summing to 2.3 min.", "PBEsol+U single point, 9 runs (18 atoms, spin-polarised): from 17 s (24 k-points, light settings) to 49 s (48 k-points) on 4 vCPUs (AMD EPYC), summing to 4.8 min.", "PBEsol+U single point, 2 runs (18 atoms, spin-polarised): 35 s (180 k-points) and 44 s (192 k-points) on 16 vCPUs (AMD EPYC).", "PBEsol+U relaxation, 3 runs (18 atoms, spin-polarised): from 28 s (108 k-points, 2 steps) to 2.3 min (196 k-points, 13 steps) on 16 vCPUs (AMD EPYC), summing to 3.5 min.", "PBEsol+U single point with band energies, 3 runs (18 atoms, 180 k-points, spin-polarised): from 37 s (bands at 34 k-points) to 69 s (bands at 288 k-points) on 16 vCPUs (AMD EPYC), summing to 2.6 min.", "PBEsol+U DFPT permittivity and Born charges with their ground state (18 atoms, 180 k-points, further k-points of its own for the field's response, spin-polarised): 4.8 min on 16 vCPUs (AMD EPYC).", "phono3py and FourPhonon, phonon Boltzmann transport with three-phonon scattering and randomly sampled four-phonon processes, after a fit of force constants to given forces (18 atoms, 405 three-phonon q-points): 3.9 min on 16 vCPUs (AMD EPYC).", "Together these used 45 vCPU-hours."]}}